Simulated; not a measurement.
{"series": "S between two crystals of Ru(0001)", "what_changes": "its amount", "about": "These values are gathered from the members' own records, and the series may have further members that aren't given here. A pair of members is compared in the methods that have both. The methods disagree on it if two put it in opposite orders, each by more than any stated margin, and it's otherwise too close to tell if one is within that margin. Signs are counted likewise. A percentage is null where the mean size is within the margin. Agreement between methods doesn't show that they're right.", "quantities": [{"quantity": "the specific resistance at 300 K, in fΩ m²", "methods_and_checks": ["Landauer transmission at zero bias between perfect leads, by plane-wave DFT, with every method on one structure. The value is 1/G − (1/G₁ + 1/G₂)/2, where G₁ and G₂ are the ballistic conductances of the two leads alone. A join with foreign atoms is in the lowest form that was found with the conductors' faces free to rearrange, and not as a process would leave it. Leads of one conductor are aligned or twinned, so their clean join has no ordinary grain boundary and little or no resistance, whereas two conductors' has its own. Its values can differ twofold between nearly tied forms, or between repeats. This method missed its lab check. On sharp joins of 27 pairs of elemental metals, the main method differed from the resistances measured in cold, mostly sputtered multilayers by a factor of 1.8 on average, with 16 too high, and several off by over threefold. A magnet counted by a quarter of the sum of its two spins' resistances. Without the 4 pairs that mix most in those samples the mean factor was 1.6. Where two pairs' measurements differ by over 75%, it ordered them rightly 83% of the time. Through a layer of h-BN it was many orders of magnitude under the one measurement, whose transferred sheet may not have been in clean contact. We found no usable measurement for a conducting liner, a residue or a compound's join."], "members": [{"member": "about 3 S atoms per nm²", "note": "It has 3.5 per nm². From the bottom up, the repeat's layers of atoms around the S are 9 Ru / 9 Ru / 8 Ru + 1 S / 8 Ru + 1 S / 9 Ru / 9 Ru, with 2.1, 2.1, 2.2, 2.1 and 2.1 Å between their mean heights. The plane there that the fewest bonds between the leads' atoms cross has 81% as many as in the lower crystal, counting a bond as fading from 2.72 to 3.04 Å. Other forms, in r²SCAN: 0.397 (0.03 J/m² higher) and 0.445 (0.04 J/m² higher).", "r²SCAN": 0.379, "PBEsol": 0.385, "LAK": 0.376}, {"member": "about 7.5 S atoms per nm²", "note": "It has 7.0 per nm². From the bottom up, the repeat's layers of atoms around the S are 9 Ru / 5 Ru + 4 S / 9 Ru, with 2.2 and 2.2 Å between their mean heights. The plane there that the fewest bonds between the leads' atoms cross has 53% as many as in the lower crystal, counting a bond as fading from 2.72 to 3.04 Å. Other forms, in r²SCAN: 0.632 (0.06 J/m² higher) and 0.651 (0.06 J/m² higher).", "r²SCAN": 0.772, "PBEsol": 0.768, "LAK": 0.782}, {"member": "about 12 S atoms per nm²", "note": "It has 12.3 per nm². From the bottom up, the repeat's layers of atoms around the S are 9 Ru / 9 Ru / 7 S (over 0.7 Å) / 9 Ru / 9 Ru, with 2.1, 2.0, 2.0 and 2.1 Å between their mean heights. One plane there is crossed by no bond of under 3.04 Å between the leads' atoms. Other forms, in r²SCAN: 1.19 (0.15 J/m² higher) and 1.19 (0.15 J/m² higher).", "r²SCAN": 0.864, "PBEsol": 0.837, "LAK": 0.897}], "agreement": {"margin": 0.02, "all methods": {"on_each_member's_sign": {"agree": 3, "disagree": 0}, "on_each_pair's_order": {"agree": 3, "disagree": 0}}, "PBEsol against r²SCAN": {"on_each_member's_sign": {"agree": 3, "disagree": 0}, "on_each_pair's_order": {"agree": 3, "disagree": 0}, "mean_difference": -0.00833, "mean_absolute_difference_as_percent_of_the_mean_size": 1.8, "mean_absolute_difference_in_changes_between_members_as_percent_of_their_mean_size": 6.8}, "LAK against r²SCAN": {"on_each_member's_sign": {"agree": 3, "disagree": 0}, "on_each_pair's_order": {"agree": 3, "disagree": 0}, "mean_difference": 0.0133, "mean_absolute_difference_as_percent_of_the_mean_size": 2.3, "mean_absolute_difference_in_changes_between_members_as_percent_of_their_mean_size": 7.4}}}, {"quantity": "the least work of separation that was found, with the foreign atoms free to take either face, in J/m²", "methods_and_checks": ["Plane-wave DFT, at 0 K, with the other methods as single points. A join with foreign atoms is in the lowest form that was found with the conductors' faces free to rearrange, and not as a process would leave it. Leads of one conductor are aligned or twinned, so their clean join has no ordinary grain boundary and little or no resistance, whereas two conductors' has its own. Its values can differ twofold between nearly tied forms, or between repeats. The work of separation is the least that was found for a cut at the join, with the foreign atoms free to take any place on either face, so a fast crack may need more. The leads' atoms only relax after each such move, though that can rebuild a face. None comes from or goes to the bulk on parting, so the faces keep any vacancies of the join. Works of adhesion missed our lab check, on 12 similar pairs, nearly all with Cu. Clean cells at 0 K differed from the measurements, most of which were made hot, by 99% of their size on average (10 too high)."], "members": [{"member": "about 3 S atoms per nm²", "note": "It has 3.5 per nm². From the bottom up, the repeat's layers of atoms around the S are 9 Ru / 9 Ru / 8 Ru + 1 S / 8 Ru + 1 S / 9 Ru / 9 Ru, with 2.1, 2.1, 2.2, 2.1 and 2.1 Å between their mean heights. The plane there that the fewest bonds between the leads' atoms cross has 81% as many as in the lower crystal, counting a bond as fading from 2.72 to 3.04 Å. On parting, 3 Ru of the leads moved by over 1 Å (up to 2.9), and the work includes whatever that rebuilding gains.", "r²SCAN": 4.16, "PBEsol": 4.66, "RPBE": 3.41}, {"member": "about 7.5 S atoms per nm²", "note": "It has 7.0 per nm². From the bottom up, the repeat's layers of atoms around the S are 9 Ru / 5 Ru + 4 S / 9 Ru, with 2.2 and 2.2 Å between their mean heights. The plane there that the fewest bonds between the leads' atoms cross has 53% as many as in the lower crystal, counting a bond as fading from 2.72 to 3.04 Å. On parting, 1 Ru of the leads moved by over 1 Å (up to 1.7), and the work includes whatever that rebuilding gains.", "r²SCAN": 2.93, "PBEsol": 3.39, "RPBE": 2.2}, {"member": "about 12 S atoms per nm²", "note": "It has 12.3 per nm². From the bottom up, the repeat's layers of atoms around the S are 9 Ru / 9 Ru / 7 S (over 0.7 Å) / 9 Ru / 9 Ru, with 2.1, 2.0, 2.0 and 2.1 Å between their mean heights. One plane there is crossed by no bond of under 3.04 Å between the leads' atoms. A small or negative work, as in RPBE, is unsure, since these methods have no long-range dispersion and only r²SCAN relaxed the gap. A negative one can mean that the rearranged halves lie lower, or that the faces repel at that gap in that method.", "r²SCAN": 0.56, "PBEsol": 0.99, "RPBE": -0.02}], "agreement": {"margin": 0.05, "all methods": {"on_each_member's_sign": {"agree": 2, "disagree": 0, "too_close_to_tell": 1}, "on_each_pair's_order": {"agree": 3, "disagree": 0}}, "PBEsol against r²SCAN": {"on_each_member's_sign": {"agree": 3, "disagree": 0}, "on_each_pair's_order": {"agree": 3, "disagree": 0}, "mean_difference": 0.463, "mean_absolute_difference_as_percent_of_the_mean_size": 18.2, "mean_absolute_difference_in_changes_between_members_as_percent_of_their_mean_size": 1.9}, "RPBE against r²SCAN": {"on_each_member's_sign": {"agree": 2, "disagree": 0, "too_close_to_tell": 1}, "on_each_pair's_order": {"agree": 3, "disagree": 0}, "mean_difference": -0.687, "mean_absolute_difference_as_percent_of_the_mean_size": 26.9, "mean_absolute_difference_in_changes_between_members_as_percent_of_their_mean_size": 4.7}}}]}